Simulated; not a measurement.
{"formula": "LaRu2RhB2", "space_group": "Cmmm", "property": "relaxed structure and formation energy", "method": {"name": "r²SCAN", "program": "dft", "known_error": "On alloys and other crystals with few anions or none in our tests, it missed measured formation enthalpies by 0.05 eV per atom and volumes by 1.5% on average. Its competing phases and elements may have used any of our builds. Put on one zero, their energies agreed within 0.13 meV per atom in nine of ten, but about one magnetic run in fifty ended in another state."}, "notes": ["A learned potential took the relaxation's first steps, and DFT finished it. No distortion of lower symmetry was looked for, except any that an order of spins or orbitals brings, so the crystal may be unstable against one.", "The hull is built from a list of measured and predicted phases of these elements, in the same method. Most of those were relaxed by a learned potential and then loosely by DFT, which in a few left the potential's cell as it was.", "In our tests the cohesive energies of 22 transition metals missed by 0.4 eV per atom on average, and a compound carries its elements' errors in proportion.", "The states at the Fermi level are averaged over about 0.1 eV.", "Our list of phases has no other structure of this formula, so none was compared."], "structure": {"cell": {"a": 5.639, "b": 9.587, "c": 3.008}, "sites": [["La", "2a", 0, 0, 0], ["Ru", "4f", 0.25, 0.25, 0.5], ["Rh", "2c", 0.5, 0, 0.5], ["B", "4i", 0, 0.3269, 0]], "relaxed_in": "r²SCAN", "before_relaxation": {"source": "a guess, made by putting other elements into another crystal's structure, and relaxing or resizing it with learned potentials", "space_group": "Cmmm", "cell": {"a": 5.654, "b": 9.582, "c": 3.025}, "sites": [["La", "2a", 0, 0, 0], ["Ru", "4f", 0.25, 0.25, 0.5], ["Rh", "2c", 0.5, 0, 0.5], ["B", "4i", 0, 0.3269, 0]]}}, "values": {"formation_energy_eV_per_atom": -0.57, "energy_above_hull_meV_per_atom": 28, "cohesive_energy_eV_per_atom": 6.29, "band_gap_eV": 0.0, "states_at_fermi_level_per_eV_per_atom": 0.47, "unenhanced_sommerfeld_coefficient_mJ_per_K2_per_mol_of_atoms": 1.11, "density_g_per_cm3": 9.51, "volume_Å3_per_atom": 13.55, "magnetic_order": "none", "dimensions_of_bonding": 3, "is_polar": false, "nearest_neighbours_Å": {"Ru–B": 2.19, "Rh–B": 2.24, "La–La": 3.01}, "neighbours": {"La": "2 La at 3.01 Å, 6 B (2 at 3.13 and 4 at 3.27 Å), 8 Ru at 3.16 Å and 4 Rh at 3.20 Å", "Ru": "4 B at 2.19 Å, 2 Rh at 2.78 Å, 4 Ru (2 at 2.82 and 2 at 3.01 Å) and 4 La at 3.16 Å", "Rh": "4 B at 2.24 Å, 4 Ru at 2.78 Å, 2 Rh at 3.01 Å and 4 La at 3.20 Å", "B": "4 Ru at 2.19 Å, 2 Rh at 2.24 Å and 3 La (1 at 3.13 and 2 at 3.27 Å)"}, "lowest_mixture_of_other_formulas": [{"formula": "La2Ru2Rh3B4", "space_group": "Fmmm", "share_of_atoms": 0.458, "formation_energy_eV_per_atom": -0.702, "structure_is_from": "our own calculations"}, {"formula": "La2Ru3RhB4", "space_group": "C2", "share_of_atoms": 0.417, "formation_energy_eV_per_atom": -0.665, "structure_is_from": "our own calculations"}, {"formula": "Ru", "share_of_atoms": 0.125}], "energy_above_that_mixture_meV_per_atom": 28}, "notes_on_the_results": {"notes": ["The formation energy is relative to double hcp La, hcp Ru, fcc Rh and α-rhombohedral B.", "The relaxed crystal is itself among the listed phases, one built by analogy with a form of CeRu₂RhB₂.", "No lower state came from starting with parallel or opposed spins."]}, "run_times": {"relaxation_and_ground_state": ["The learned potential PET-MAD, first guess at the structure, which DFT may not use (6 atoms): 11 s on 4 vCPUs (Intel Xeon).", "r²SCAN single point, 12 runs: from 7 s (6 atoms, 384 k-points, light settings) to 25 s (12 atoms, 192 k-points, spin-polarised, light settings) on 4 vCPUs (AMD EPYC), summing to 3.0 min.", "r²SCAN relaxation (6 atoms, 448 k-points, 6 steps): 17 s on 4 vCPUs (AMD EPYC).", "r²SCAN relaxation (6 atoms, 1,092 k-points, 4 steps): 11 s on 16 vCPUs (AMD EPYC).", "r²SCAN single point with band energies (6 atoms, 528 k-points, bands at 429 k-points): 8 s on 16 vCPUs (AMD EPYC).", "Together these used 19 vCPU-minutes."]}}